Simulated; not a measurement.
{"material": "amorphous SiO₂/largely crystalline HfO₂ with an oxide layer of 75% Ca and 25% Mg", "family": "dipole layers between amorphous silica and largely crystalline hafnia", "design": {"dopant": "Ca", "codopant": "Mg", "share": 25}, "added_cations_1e14_per_cm2": {"Ca": 5.44, "Mg": 1.81}, "method": "Learned potentials made this structure. NEP89 quenched the two films, and PET-MAD relaxed them, and then, with every mass set to 25 u, melted the middle of the stack at 5000 K, held it at 3200 K for 4.5 ps, cooled it to 1400 K in 9 ps and then to 100 K, and relaxed it. r²SCAN at 500 eV (PAW, Γ point, dipole correction) then relaxed it for up to 12 steps, towards 0.12 eV/Å. Atoms tagged 0 stayed where the potentials put them, and those tagged 2 moved as one body. The undoped stacks' and crystalline oxides' values were calculated beforehand in the DFT code, with the same PAW files. A threshold shift is the vacuum step of a blank, which is the same stack with a layer of HfO₂, less this stack's.", "check_against_measurements": "This method missed its check: for six elements, differences between mean shifts were 0.32 V off, where 0.25 was allowed and predicting no change gives 0.44. That supports a large change's direction, and not its size. The other quantities are unchecked. No measured shift was compared for Ca.", "limits": "There is no silicon channel, gate metal or fixed charge, and the layer was put at the interface by hand. The potentials have no explicit long-range electrostatics. PET-MAD's energies favour large dipoles more than r²SCAN's do, so it probably exaggerates differences between layers. The slab's free faces can set its gap. The melt's height is fixed by an assumed volume for each oxide, which the added thickness mostly repeats.", "note": "This is one small glass. Its step scatters from glass to glass by 0.6 to 1.2 V, depending on the layer, so only the mean of many is a prediction. A state's shares are as the DFT code divides it among the atoms, and another division would give other shares.", "zero_of_the_shifts": "The blank only adds HfO₂ to HfO₂, which should shift nothing, yet its vacuum step lies 0.26 ± 0.05 V from that of the stack with no layer, for an unknown cause. So the zero of these shifts is unsure by about that much, and those from the blank were mostly more negative than the measured ones.", "threshold_shift_of_all_cells_V": {"mean": -0.756, "standard_error": 0.079, "cells": 127, "mean_from_the_stack_with_no_layer": -0.495}, "r2SCAN": {"vacuum_step_hafnia_less_silica_eV": -0.184, "slab_gap_eV": 4.055, "highest_filled_state_shares": {"O": 0.93, "Si": 0.01, "Hf": 0.04, "Ca": 0.01, "Mg": 0.0}, "lowest_empty_state_shares": {"O": 0.38, "Si": 0.0, "Hf": 0.61, "Ca": 0.0, "Mg": 0.0}, "threshold_shift_V": -1.111, "largest_force_left_eV_per_angstrom": 0.115, "dopants": {"Ca": {"effective_coordination_number": 4.54, "oxygen_bond_angstrom": 2.352, "share_of_its_oxygens_on_Si": 0.59, "share_of_its_oxygens_on_Hf": 0.59}, "Mg": {"effective_coordination_number": 4.85, "oxygen_bond_angstrom": 2.062, "share_of_its_oxygens_on_Si": 0.56, "share_of_its_oxygens_on_Hf": 0.67}}, "Si_O_Si_bridges": 40, "oxygens_on_one_Si": 16, "O_O_bonds": 0}, "structure_from_the_learned_potentials": {"cell_angstrom": [10.5, 10.5, 28.0], "elements": "O O Si O O O O Si O O O Si O O O Si O Si Si O O O O O O O Si O Si Si O O O Si O O Si O Si O Si O O O O Si O O Si O Si O O O O Si O O Si O O Si Si O O Si Si O Si Si O O O O Hf O O O O O O O O O Hf Hf O Hf Hf O O Hf O Hf O O O Hf O Hf Hf O O O O O O Hf Hf O O O Hf Hf O O Hf O Hf O O Hf O O O Hf O O O O Hf Hf O Hf O O O Hf O O O O Hf Hf O Ca Ca O O Mg O O Ca Ca Mg Ca O O Ca O", "tags": "1000100110000110010010110010011010101111100110011111001110000100111100112212111222122212111221121121212122212211121212112222122111122211211121211111111111111111", "positions_angstrom": [[6.464, 9.051, 9.71], [10.329, 9.98, 5.251], [3.38, 1.358, 5.954], [6.757, 5.049, 8.148], [0.725, 9.325, 9.752], [6.169, 8.656, 5.451], [4.841, 9.188, 7.633], [3.486, 0.561, 11.108], [8.622, 2.687, 11.987], [3.032, 5.545, 5.026], [8.821, 7.913, 5.327], [7.364, 7.682, 5.994], [7.902, 3.769, 6.179], [8.487, 7.543, 10.22], [3.345, 1.835, 10.099], [0.332, 0.782, 6.069], [10.494, 8.426, 7.359], [4.343, 2.052, 8.854], [10.331, 9.633, 8.448], [9.469, 2.91, 8.175], [9.247, 4.642, 10.386], [4.723, 3.605, 8.775], [4.932, 5.778, 10.185], [5.582, 0.968, 8.945], [10.488, 4.592, 6.471], [1.016, 7.548, 5.06], [10.165, 3.624, 9.48], [3.54, 8.05, 5.688], [9.413, 3.357, 6.614], [4.182, 6.206, 11.662], [0.498, 2.131, 13.253], [0.295, 0.471, 7.673], [3.205, 2.722, 14.617], [10.304, 8.426, 5.729], [4.18, 5.016, 12.819], [1.853, 0.997, 5.634], [0.622, 9.906, 11.266], [8.046, 5.151, 12.774], [3.939, 7.026, 17.263], [9.889, 0.404, 11.546], [0.658, 10.042, 15.812], [9.912, 2.078, 5.747], [6.963, 6.157, 5.691], [0.289, 2.588, 10.542], [0.821, 4.69, 8.968], [3.625, 4.202, 5.792], [1.872, 6.428, 7.191], [2.653, 6.577, 11.344], [7.857, 8.422, 9.057], [4.215, 1.073, 12.407], [5.798, 4.654, 9.447], [1.585, 0.859, 15.529], [3.558, 1.579, 7.561], [3.666, 2.724, 5.102], [6.718, 3.968, 10.652], [5.212, 9.868, 9.066], [4.056, 9.812, 10.212], [4.324, 0.111, 5.487], [2.386, 6.914, 5.708], [5.187, 4.408, 6.159], [7.48, 7.823, 7.594], [8.108, 4.173, 11.51], [4.714, 9.126, 6.032], [2.556, 3.998, 7.015], [10.347, 6.543, 13.436], [10.243, 8.153, 13.587], [10.103, 1.991, 11.935], [8.015, 4.279, 17.312], [6.7, 4.818, 6.536], [1.29, 4.928, 7.427], [8.049, 6.426, 15.478], [8.772, 9.761, 8.804], [6.331, 5.665, 22.91], [1.081, 8.419, 21.149], [3.103, 2.257, 16.548], [1.073, 5.691, 20.958], [0.501, 5.112, 15.781], [9.69, 0.26, 15.684], [5.111, 6.062, 17.836], [4.585, 8.421, 21.138], [4.584, 0.446, 20.952], [6.332, 0.415, 22.905], [6.092, 4.015, 14.824], [2.829, 5.666, 22.904], [9.834, 9.539, 21.447], [8.079, 1.702, 22.542], [2.612, 4.083, 19.309], [8.08, 6.951, 22.54], [1.037, 2.179, 19.186], [0.633, 8.788, 14.763], [6.183, 8.8, 14.635], [4.581, 1.704, 22.536], [4.58, 3.17, 21.147], [4.282, 10.34, 18.622], [4.246, 0.404, 16.627], [9.831, 8.104, 22.974], [3.943, 7.04, 15.606], [8.173, 10.425, 18.711], [6.329, 8.106, 22.961], [4.54, 4.282, 18.518], [4.581, 6.956, 22.531], [10.423, 6.634, 18.19], [6.329, 2.856, 22.971], [7.947, 9.144, 17.16], [1.077, 3.167, 21.146], [9.828, 5.662, 22.91], [8.087, 8.416, 21.149], [7.833, 9.792, 15.276], [9.826, 4.286, 21.44], [9.828, 2.854, 22.967], [2.462, 6.777, 17.942], [10.159, 4.006, 19.233], [9.243, 5.204, 14.653], [2.828, 4.287, 21.44], [9.81, 9.28, 19.349], [2.834, 8.105, 22.961], [0.992, 8.236, 18.778], [9.834, 0.414, 22.918], [8.255, 3.169, 18.874], [1.069, 2.83, 17.258], [2.828, 2.855, 22.966], [2.834, 9.538, 21.436], [8.086, 0.44, 20.962], [4.582, 5.691, 20.954], [8.876, 3.249, 15.054], [1.079, 1.702, 22.538], [2.835, 0.414, 22.903], [3.039, 4.434, 16.841], [7.49, 1.632, 17.815], [6.264, 9.938, 19.276], [4.394, 9.21, 15.407], [6.331, 4.287, 21.441], [8.077, 3.163, 21.147], [1.078, 6.953, 22.538], [9.674, 1.475, 19.028], [3.165, 9.722, 14.142], [8.078, 5.69, 20.958], [1.15, 5.004, 17.705], [6.384, 3.963, 19.388], [4.411, 8.571, 17.506], [1.076, 0.444, 20.958], [2.854, 1.398, 18.612], [6.338, 9.539, 21.436], [7.057, 2.845, 15.998], [1.982, 0.173, 11.651], [2.672, 5.07, 14.635], [5.023, 2.997, 13.179], [2.746, 9.302, 19.377], [1.056, 9.39, 17.213], [10.46, 2.126, 15.248], [0.406, 8.573, 12.134], [5.026, 2.874, 17.225], [7.084, 8.304, 11.964], [5.936, 6.214, 14.323], [2.509, 1.022, 13.691], [8.128, 6.627, 17.703], [5.255, 7.248, 12.318], [8.745, 8.787, 13.649], [0.539, 6.563, 10.925], [6.976, 1.035, 15.087]]}, "structure_after_r2SCAN": {"cell_angstrom": [10.5, 10.5, 28.0], "elements": "O O Si O O O O Si O O O Si O O O Si O Si Si O O O O O O O Si O Si Si O O O Si O O Si O Si O Si O O O O Si O O Si O Si O O O O Si O O Si O O Si Si O O Si Si O Si Si O O O O Hf O O O O O O O O O Hf Hf O Hf Hf O O Hf O Hf O O O Hf O Hf Hf O O O O O O Hf Hf O O O Hf Hf O O Hf O Hf O O Hf O O O Hf O O O O Hf Hf O Hf O O O Hf O O O O Hf Hf O Ca Ca O O Mg O O Ca Ca Mg Ca O O Ca O", "tags": "1000100110000110010010110010011010101111100110011111001110000100111100112212111222122212111221121121212122212211121212112222122111122211211121211111111111111111", "positions_angstrom": [[6.452, 9.054, 9.704], [10.329, 9.98, 5.251], [3.38, 1.358, 5.954], [6.757, 5.049, 8.148], [0.727, 9.291, 9.729], [6.169, 8.656, 5.451], [4.841, 9.188, 7.633], [3.466, 0.448, 11.05], [8.55, 2.568, 11.854], [3.032, 5.545, 5.026], [8.821, 7.913, 5.327], [7.364, 7.682, 5.994], [7.902, 3.769, 6.179], [8.453, 7.512, 10.216], [3.371, 1.804, 10.134], [0.332, 0.782, 6.069], [10.494, 8.426, 7.359], [4.34, 2.05, 8.867], [10.331, 9.633, 8.448], [9.469, 2.91, 8.175], [9.219, 4.59, 10.374], [4.723, 3.605, 8.775], [4.928, 5.799, 10.108], [5.574, 0.959, 8.964], [10.488, 4.592, 6.471], [1.016, 7.548, 5.06], [10.165, 3.595, 9.479], [3.54, 8.05, 5.688], [9.413, 3.357, 6.614], [4.073, 6.073, 11.565], [0.416, 2.096, 13.188], [0.295, 0.471, 7.673], [3.145, 2.425, 14.442], [10.304, 8.426, 5.729], [4.1, 4.796, 12.612], [1.853, 0.997, 5.634], [0.592, 9.824, 11.254], [7.903, 4.999, 12.715], [3.785, 6.699, 17.054], [9.855, 0.317, 11.511], [0.496, 9.817, 15.69], [9.912, 2.078, 5.747], [6.963, 6.157, 5.691], [0.274, 2.523, 10.502], [0.812, 4.666, 8.96], [3.625, 4.202, 5.792], [1.872, 6.428, 7.191], [2.555, 6.422, 11.209], [7.849, 8.414, 9.066], [4.276, 0.78, 12.349], [5.786, 4.655, 9.418], [1.474, 0.574, 15.338], [3.558, 1.579, 7.561], [3.666, 2.724, 5.102], [6.672, 3.89, 10.575], [5.205, 9.859, 9.051], [3.965, 9.736, 10.085], [4.324, 0.111, 5.487], [2.386, 6.914, 5.708], [5.187, 4.408, 6.159], [7.48, 7.823, 7.594], [8.046, 4.066, 11.437], [4.714, 9.126, 6.032], [2.556, 3.998, 7.015], [10.225, 6.362, 13.24], [10.13, 7.96, 13.465], [10.05, 1.91, 11.87], [7.826, 3.998, 17.155], [6.7, 4.818, 6.536], [1.29, 4.928, 7.427], [7.972, 6.18, 15.353], [8.771, 9.748, 8.806], [6.13, 5.242, 22.687], [0.88, 7.996, 20.926], [2.984, 1.93, 16.363], [0.871, 5.268, 20.735], [0.422, 4.799, 15.571], [9.553, 0.073, 15.517], [4.942, 5.737, 17.654], [4.383, 7.998, 20.915], [4.382, 0.022, 20.73], [6.13, -0.008, 22.682], [5.902, 3.792, 14.685], [2.627, 5.243, 22.681], [9.632, 9.116, 21.224], [7.878, 1.278, 22.319], [2.406, 3.709, 19.089], [7.878, 6.527, 22.317], [0.852, 1.814, 18.953], [0.456, 8.5, 14.727], [6.089, 8.581, 14.414], [4.38, 1.28, 22.313], [4.378, 2.746, 20.924], [4.106, 9.981, 18.417], [4.113, 0.067, 16.412], [9.629, 7.68, 22.751], [3.827, 6.71, 15.396], [7.988, 10.101, 18.51], [6.127, 7.683, 22.738], [4.361, 3.958, 18.33], [4.379, 6.532, 22.308], [10.269, 6.298, 17.977], [6.127, 2.433, 22.748], [7.776, 8.886, 16.924], [0.875, 2.743, 20.924], [9.626, 5.238, 22.687], [7.885, 7.992, 20.926], [7.708, 9.616, 15.082], [9.625, 3.862, 21.217], [9.626, 2.431, 22.744], [2.294, 6.459, 17.704], [9.992, 3.64, 19.007], [9.165, 4.987, 14.507], [2.626, 3.864, 21.217], [9.579, 8.874, 19.13], [2.633, 7.682, 22.738], [0.807, 7.913, 18.576], [9.633, -0.01, 22.696], [8.069, 2.837, 18.669], [0.893, 2.504, 17.027], [2.627, 2.432, 22.744], [2.632, 9.115, 21.213], [7.885, 0.017, 20.739], [4.38, 5.267, 20.731], [8.724, 3.044, 14.887], [0.878, 1.279, 22.316], [2.634, -0.009, 22.68], [2.897, 4.095, 16.662], [7.334, 1.322, 17.588], [6.079, 9.574, 19.054], [4.269, 8.884, 15.185], [6.129, 3.864, 21.218], [7.876, 2.739, 20.924], [0.876, 6.529, 22.315], [9.494, 1.118, 18.838], [3.018, 9.384, 13.94], [7.877, 5.267, 20.735], [0.997, 4.676, 17.529], [6.189, 3.59, 19.178], [4.241, 8.243, 17.283], [0.875, 0.02, 20.735], [2.682, 1.045, 18.393], [6.136, 9.115, 21.213], [6.903, 2.606, 15.807], [1.944, 0.132, 11.599], [2.604, 4.75, 14.467], [4.95, 2.781, 13.003], [2.578, 8.916, 19.162], [0.86, 9.218, 17.12], [10.356, 1.964, 15.156], [0.401, 8.485, 12.101], [4.879, 2.546, 17.046], [6.873, 8.235, 11.954], [5.88, 5.962, 14.177], [2.476, 0.732, 13.595], [7.977, 6.374, 17.573], [5.081, 7.116, 12.295], [8.644, 8.618, 13.475], [0.438, 6.504, 10.858], [6.83, 0.836, 14.831]]}, "run_times": ["melt and quench of 2 cells with the learned potential PET-MAD, 64 runs (160 atoms): 1,933 to 5,438 s each on 4 vCPUs (AMD EPYC, Intel Xeon).", "r²SCAN relaxation, 127 runs (160 atoms): 93 to 488 s each on 16 vCPUs (AMD EPYC, Intel Xeon).", "HSE06 single point, 4 runs (160 atoms): 426 to 916 s each on 16 vCPUs (AMD EPYC, Intel Xeon)."]}